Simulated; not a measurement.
{"formula": "AgZn2F6", "space_group": "C2/m", "property": "relaxed structure and formation energy", "method": {"name": "r²SCAN", "program": "dft", "known_error": "On oxides and halides in our tests, it missed measured formation enthalpies by 0.07 eV per atom and volumes by 1% on average. Its competing phases and elements may have used any of our builds. Put on one zero, their energies agreed within 0.13 meV per atom in nine of ten, but about one magnetic run in fifty ended in another state."}, "notes": ["A learned potential took the relaxation's first steps, and DFT finished it. No distortion of lower symmetry was looked for, except any that an order of spins or orbitals brings, so the crystal may be unstable against one.", "The hull is built from a list of measured and predicted phases of these elements, in the same method. Most of those were relaxed by a learned potential and then loosely by DFT, which in a few left the potential's cell as it was.", "In our tests the cohesive energies of 22 transition metals missed by 0.4 eV per atom on average, and a compound carries its elements' errors in proportion.", "A label such as F1 counts that element's sites, in the structure's order.", "The formation energy is relative to fcc Ag, hcp Zn and F₂ molecules.", "Our list of phases has no other structure of this formula, so none was compared.", "Its gap is called direct or indirect in the zone of the magnetic cell, which is twice as large as the crystal's primitive cell and folds its bands.", "r²SCAN can choose the wrong magnetic order, or give one to a crystal that really has none."], "caution": "Some of these results are doubtful; see the notes after them.", "structure": {"cell": {"a": 5.216, "b": 9.223, "c": 4.712, "beta": 93.6}, "sites": [["Ag", "2a", 0, 0, 0], ["Zn", "4h", 0, 0.3301, 0.5], ["F", "4i", 0.3361, 0, 0.2677], ["F", "8j", 0.1916, 0.1751, 0.7278]], "relaxed_in": "r²SCAN", "before_relaxation": {"source": "a calculated one from the Alexandria database", "space_group": "P-31m", "cell": {"a": 5.374, "c": 4.781}, "sites": [["Ag", "1a", 0, 0, 0], ["Zn", "2d", "1/3", "2/3", 0.5], ["F", "6k", 0.3511, 0, 0.2728]]}}, "values": {"formation_energy_eV_per_atom": -2.126, "energy_above_hull_meV_per_atom": 44, "cohesive_energy_eV_per_atom": 3.36, "band_gap_eV": 0.42, "gap_is_direct": false, "least_direct_gap_eV": 0.52, "density_g_per_cm3": 5.18, "volume_Å3_per_atom": 12.57, "magnetic_order": "antiferromagnetic", "kind_of_order_is_decided_in_this_method": true, "net_moment_μB_per_formula_unit": 0.0, "dimensions_of_bonding": 3, "is_polar": false, "nearest_neighbours_Å": {"Zn–F": 1.99, "Ag–F": 2.09}, "neighbours": {"Ag": "6 F (2 at 2.09 and 4 at 2.33 Å) [AgF₆ octahedron, uneven bonds]", "Zn": "6 F (2 at 1.99, 2 at 2.01 and 2 at 2.07 Å) [ZnF₆ octahedron, angles 81 to 95°]", "F1": "2 Zn at 2.07 Å and 1 Ag at 2.09 Å", "F2": "2 Zn at 1.99 and 2.01 Å (97° apart) and 1 Ag at 2.33 Å"}, "shortest_distances_of_other_pairs_Å": {"Zn–Zn": 3.0, "Ag–Zn": 3.75}, "lowest_mixture_of_other_formulas": [{"formula": "ZnF2", "space_group": "P4_2/mnm", "share_of_atoms": 0.667, "formation_energy_eV_per_atom": -2.591, "structure_is_from": "the Materials Project"}, {"formula": "AgF2", "space_group": "Pbca", "share_of_atoms": 0.333, "formation_energy_eV_per_atom": -1.328, "structure_is_from": "the Materials Project"}], "energy_above_that_mixture_meV_per_atom": 44}, "notes_on_the_results": {"notes": ["In a separate calculation of its elastic constants at 0 K, a strain lowered the structure's energy, so it came out mechanically unstable. These values are for it undistorted.", "The crystal's relaxation began in space group P-31m with 9 atoms in the primitive cell, and didn't keep that symmetry.", "Through its 6 F, Ag shares corners with 12 Zn. Through its 6 F, Zn shares edges with 3 Zn, and corners with 6 Ag.", "Against the structure on which the magnetic orders were first compared, the lowest one's relaxation strains the crystal by up to 3.6% and shifts atoms by up to 0.08 Å.", "Without a U, the gap in r²SCAN of a compound with moments on an open d shell can be several times too narrow."]}, "run_times": {"relaxation_and_ground_state": ["The learned potential PET-MAD, first guess at the structure, which DFT may not use (9 atoms): 11 s on 4 vCPUs (AMD EPYC).", "r²SCAN single point, 11 runs: from 6 s (9 atoms, 96 k-points, spin-polarised) to 16 s (18 atoms, 150 k-points, spin-polarised, light settings) on 4 vCPUs (AMD EPYC), summing to 2.1 min.", "r²SCAN single point, 11 runs (spin-polarised): from 8 s (18 atoms, 96 k-points, light settings) to 80 s (36 atoms, 384 k-points) on 16 vCPUs (AMD EPYC), summing to 4.2 min.", "r²SCAN relaxation, 2 runs (spin-polarised): 9 s (9 atoms, 392 k-points, 5 steps) and 90 s (18 atoms, 768 k-points, 11 steps) on 16 vCPUs (AMD EPYC).", "r²SCAN single point with band energies, 3 runs (18 atoms, 768 k-points, spin-polarised): from 29 s (bands at 10 k-points) to 55 s (bands at 174 k-points) on 16 vCPUs (AMD EPYC), summing to 2.1 min.", "Together these used 2.3 vCPU-hours."]}}